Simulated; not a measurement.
{"formula": "CaAl2Si2O8", "space_group": "P-1", "property": "electric field gradients and quadrupole couplings", "method": {"name": "r²SCAN", "program": "dft", "known_error": "In our tests on 74 crystals, 83 quadrupole couplings of various elements lay typically 10% from the measured ones, and within 25% four times in five, though small ones can be far off."}, "notes": ["The gradients are for atoms at rest. Vzz is the tensor's principal value of largest size. A coupling is the size of eQVzz/h, for the isotope's tabulated quadrupole moment Q (Stone, IAEA, INDC(NDS)-0833, 2021). A site's number counts its element's sites in the structure's order.", "The remaining notes are on the crystal's structure and ground state.", "The gap in r²SCAN is typically 20 to 30% too narrow, by our tests."], "caution": "Some of these results are doubtful; see the notes after them.", "values": {"sites": {"Ca1": {"Vzz_1e21_V_per_m2": 3.87, "asymmetry": 0.63, "isotope": "43Ca", "quadrupole_coupling_size_MHz": 3.82, "highest_NQR_line_MHz": 0.784}, "Ca2": {"Vzz_1e21_V_per_m2": 2.88, "asymmetry": 0.19, "isotope": "43Ca", "quadrupole_coupling_size_MHz": 2.84, "highest_NQR_line_MHz": 0.606}, "Al1": {"Vzz_1e21_V_per_m2": 1.58, "asymmetry": 0.36, "Vzz_axis": "at 85° to its shortest bond (to O)", "isotope": "27Al", "quadrupole_coupling_size_MHz": 5.62, "highest_NQR_line_MHz": 1.64}, "Al2": {"Vzz_1e21_V_per_m2": 2.12, "asymmetry": 0.79, "Vzz_axis": "at 86° to its shortest bond (to O)", "isotope": "27Al", "quadrupole_coupling_size_MHz": 7.53, "highest_NQR_line_MHz": 2.06}, "Al3": {"Vzz_1e21_V_per_m2": 1.57, "asymmetry": 0.23, "Vzz_axis": "at 87° to its shortest bond (to O)", "isotope": "27Al", "quadrupole_coupling_size_MHz": 5.55, "highest_NQR_line_MHz": 1.65}, "Al4": {"Vzz_1e21_V_per_m2": 0.86, "asymmetry": 0.64, "Vzz_axis": "at 65° to its shortest bond (to O)", "isotope": "27Al", "quadrupole_coupling_size_MHz": 3.04, "highest_NQR_line_MHz": 0.853}, "Si1": {"Vzz_1e21_V_per_m2": -1.53, "asymmetry": 0.28}, "Si2": {"Vzz_1e21_V_per_m2": -1.59, "asymmetry": 0.92}, "Si3": {"Vzz_1e21_V_per_m2": 1.92, "asymmetry": 0.95}, "Si4": {"Vzz_1e21_V_per_m2": -1.51, "asymmetry": 0.56}, "O1": {"Vzz_1e21_V_per_m2": 5.55, "asymmetry": 0.8, "isotope": "17O", "quadrupole_coupling_size_MHz": 3.44, "highest_NQR_line_MHz": 0.939}, "O2": {"Vzz_1e21_V_per_m2": 6.13, "asymmetry": 0.5, "isotope": "17O", "quadrupole_coupling_size_MHz": 3.8, "highest_NQR_line_MHz": 1.09}, "O3": {"Vzz_1e21_V_per_m2": 5.31, "asymmetry": 0.55, "isotope": "17O", "quadrupole_coupling_size_MHz": 3.29, "highest_NQR_line_MHz": 0.937}, "O4": {"Vzz_1e21_V_per_m2": 5.14, "asymmetry": 0.39, "isotope": "17O", "quadrupole_coupling_size_MHz": 3.18, "highest_NQR_line_MHz": 0.929}, "O5": {"Vzz_1e21_V_per_m2": 6.16, "asymmetry": 0.44, "isotope": "17O", "quadrupole_coupling_size_MHz": 3.81, "highest_NQR_line_MHz": 1.11}, "O6": {"Vzz_1e21_V_per_m2": 5.85, "asymmetry": 0.21, "isotope": "17O", "quadrupole_coupling_size_MHz": 3.62, "highest_NQR_line_MHz": 1.08}, "O7": {"Vzz_1e21_V_per_m2": 6.34, "asymmetry": 0.55, "isotope": "17O", "quadrupole_coupling_size_MHz": 3.92, "highest_NQR_line_MHz": 1.12}, "O8": {"Vzz_1e21_V_per_m2": 5.29, "asymmetry": 0.6, "isotope": "17O", "quadrupole_coupling_size_MHz": 3.27, "highest_NQR_line_MHz": 0.925}, "O9": {"Vzz_1e21_V_per_m2": 5.27, "asymmetry": 0.58, "isotope": "17O", "quadrupole_coupling_size_MHz": 3.27, "highest_NQR_line_MHz": 0.926}, "O10": {"Vzz_1e21_V_per_m2": 6.86, "asymmetry": 0.06, "isotope": "17O", "quadrupole_coupling_size_MHz": 4.24, "highest_NQR_line_MHz": 1.27}, "O11": {"Vzz_1e21_V_per_m2": 5.68, "asymmetry": 0.18, "isotope": "17O", "quadrupole_coupling_size_MHz": 3.52, "highest_NQR_line_MHz": 1.05}, "O12": {"Vzz_1e21_V_per_m2": 5.32, "asymmetry": 0.76, "isotope": "17O", "quadrupole_coupling_size_MHz": 3.29, "highest_NQR_line_MHz": 0.906}, "O13": {"Vzz_1e21_V_per_m2": 4.81, "asymmetry": 0.57, "isotope": "17O", "quadrupole_coupling_size_MHz": 2.98, "highest_NQR_line_MHz": 0.846}, "O14": {"Vzz_1e21_V_per_m2": 6.9, "asymmetry": 0.11, "isotope": "17O", "quadrupole_coupling_size_MHz": 4.27, "highest_NQR_line_MHz": 1.28}, "O15": {"Vzz_1e21_V_per_m2": 5.14, "asymmetry": 0.73, "isotope": "17O", "quadrupole_coupling_size_MHz": 3.18, "highest_NQR_line_MHz": 0.879}, "O16": {"Vzz_1e21_V_per_m2": 4.96, "asymmetry": 0.55, "isotope": "17O", "quadrupole_coupling_size_MHz": 3.07, "highest_NQR_line_MHz": 0.875}}}, "structure": {"cell": {"a": 8.149, "b": 8.765, "c": 9.474, "alpha": 89.68, "beta": 82.3, "gamma": 84.89}, "sites": [["Ca", "2i", 0.1892, 0.0816, 0.0767], ["Ca", "2i", 0.2677, 0.4224, 0.5], ["Al", "2i", 0.0238, 0.7778, 0.555], ["Al", "2i", 0.1114, 0.7278, 0.0475], ["Al", "2i", 0.3802, 0.4324, 0.8101], ["Al", "2i", 0.4997, 0.0598, 0.3112], ["Si", "2i", 0.0016, 0.4458, 0.2061], ["Si", "2i", 0.1064, 0.07, 0.706], ["Si", "2i", 0.4044, 0.7607, 0.4459], ["Si", "2i", 0.4762, 0.7462, 0.9544], ["O", "2i", 0.0066, 0.0651, 0.331], ["O", "2i", 0.0088, 0.7002, 0.8982], ["O", "2i", 0.026, 0.12, 0.8703], ["O", "2i", 0.0664, 0.3778, 0.3531], ["O", "2i", 0.089, 0.2071, 0.5901], ["O", "2i", 0.1337, 0.5592, 0.1377], ["O", "2i", 0.1828, 0.4658, 0.7539], ["O", "2i", 0.2282, 0.6983, 0.5108], ["O", "2i", 0.2924, 0.8255, 0.0217], ["O", "2i", 0.295, 0.0102, 0.7122], ["O", "2i", 0.3725, 0.9148, 0.3596], ["O", "2i", 0.3955, 0.2802, 0.9289], ["O", "2i", 0.4329, 0.1314, 0.1536], ["O", "2i", 0.4455, 0.5958, 0.8723], ["O", "2i", 0.4748, 0.2154, 0.4325], ["O", "2i", 0.4974, 0.3887, 0.6414]], "relaxed_in": "r²SCAN", "starting_structure": "a calculated one from the Materials Project"}, "ground_state": {"method": "r²SCAN", "program": "dft", "energy_above_hull_meV_per_atom": 4, "magnetic_order": "none"}, "notes_on_the_results": {"notes": ["By Löwdin's projections, Al1's p orbital along the axis of Vzz holds 0.36 electrons, and the two across it 0.40 each on average; Al2's p orbital along the axis of Vzz holds 0.36 electrons, and the two across it 0.40 each on average; Al3's p orbital along the axis of Vzz holds 0.37 electrons, and the two across it 0.39 each on average. These counts move charge from anions to cations, so they compare only between sites with like neighbours, and to about 0.03 electron. In our tests an imbalance of under 0.2 electron followed the gradient poorly.", "Where the asymmetry is near 1, Vzz's sign and axis say little."]}, "run_times": {"this_property": ["r²SCAN single point with electric field gradients (52 atoms, 60 k-points): 21 s on 16 vCPUs (AMD EPYC).", "r²SCAN single point (52 atoms, 60 k-points): 47 s on 16 vCPUs (AMD EPYC).", "Together these used 18 vCPU-minutes."]}}